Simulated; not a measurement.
{"material": "Cr₃Si on In₂AsP(110)", "family": "semiconductors under one contact", "design": {"semiconductor": "In2AsP", "face": "(110)", "contact": "Cr3Si"}, "name": "Cr₃Si on In₂AsP(110)", "semiconductor": "In2AsP", "semiconductor_face": "(110)", "contact": "Cr3Si", "contact_structure": "A15", "contact_space_group": "Pm-3n", "spin": "none, so any magnetic order is left out", "terminating_element": null, "segregated_element": null, "method": "Periodic cells of alternating semiconductor and contact, each with two interfaces and its own orientation of the contact, which takes the strain. The learned potential PET-MAD chose each cell's endings and arrangement. Our DFT code then relaxed all but the semiconductor's middle in r²SCAN (PAW, 480 eV). A barrier joins r²SCAN's Fermi level to the bulk's HSE06 band edges through the electrostatic potential in that middle, with spin–orbit coupling in the valence edge. It and the interface energy are means of the cell's two interfaces. The interface energy is against the bulk semiconductor and the strained contact, whose strain energy is the learned potential's, at the chemical potentials given, which are in the middle of any range that is left free, and against the pure element for any added atoms. That with no reservoir has each cell at the potentials that favour it least, of those that the two crystals allow with the difference between the two mixed elements held as given. A relaxation has settled once its forces are under 0.12 eV/Å and the next step promises under 0.03 eV, or once they are under 0.35 eV/Å and two steps have gained under 0.03 eV.", "check_against_measurements": {"summary": "The calculated electron barriers were compared with 84 published values, for cleanly laid metals and a few silicides on 16 semiconductors, and their difference between two semiconductors under one contact was 0.42 eV off (root mean square), or 0.38 eV without two partly finished cases. Diamond, SiC, GaN and ZnO were then set aside, as their barriers had been 0.6 to 1.2 eV off in separate checks of changing the contact, and on the other eleven it was 0.30 eV off, against 0.58 eV for predicting none, with barriers that were 0.16 eV too low on average, and nearly 0.4 eV on ZnS, ZnTe and CdTe. The difference between two contacts on one III–V crystal was worse than predicting none, and so was that between two nitrides or other such compounds on Si or Ge. On Ge, counting a later comparison, six of the seven contacts that were calculated under 0.35 eV measure 0.49 to 0.60. The ordered alloys, InAs, GaSb, AlSb, AlP, BP, BAs, BeTe, CdSe, the polar faces of CdS, compound contacts on any of these but Si and Ge, hole barriers, interface energies and the effect of changing the face are unchecked.", "properties": {"electron barrier": {"bar": "missed, with an error in a change of 0.42 eV, against a bar of 0.40 and 1.50 for predicting no change, once two partly finished cases are counted", "least_change_taken_as_resolved": "0.45 eV"}}, "failed": {"a barrier's change between two contacts on one III–V crystal": "an error in a change of 0.22 eV, against a bar of 0.40 and 0.17 for predicting no change", "a barrier's change between two nitrides or other such compounds on Si or Ge": "an error in a change of 0.36 eV, against a bar of 0.40 and 0.26 for predicting no change"}}, "notes": ["with one cell, the barrier is that of the arrangement found, and another search could give a different one", "arsenic's chemical potential is against its layers as r²SCAN relaxed them, which lie much further apart than in grey arsenic", "every interface is clean and at 0 K; the search lets the outer 3 to 4 Å of each crystal mix, which for a reactive metal can take up most or all of the contact, as that may be only 11 Å thick", "the search is short and can miss the lowest arrangement, and the barriers have no image lowering or band bending", "the k-mesh is shifted to leave out the zone's centre, so states at a band's very edge aren't sampled; a negative barrier means that the Fermi level lies in the band, and its size is rough", "VASP supplied the band edges' small steps from the k-mesh to the true extrema, and the spin–orbit shift", "the two mixed elements' chemical potentials differ as the energies of formation of InAs and InP do, or as nearly as the contact allows", "In₂AsP is an ordered crystal, which stands for the alloy with equal parts"], "caution": "Some of these results are doubtful; see the notes after them.", "electron_barrier_eV": -0.36, "hole_barrier_eV": 1.11, "hse06_band_gap_eV": 0.75, "interface_energy_J_per_m2": 1.97, "interface_energy_with_no_reservoir_J_per_m2": 1.99, "values_are": "means over the cells", "cells_without_a_result": 0, "barrier_standard_error_eV": 0.14, "barrier_standard_error_is": "from the 0.14 eV by which such a contact's cells usually scatter", "chemical_potentials_against_the_elements_eV": {"In": -0.37, "As": -0.39, "P": -0.37, "Cr": -0.23, "Si": -0.7}, "cells": [{"contact_face": "(100)", "contact_strains_percent": [0.6, -5.3], "area_angstrom2": 76.5, "formula": "As18Cr70In40P22Si23", "electron_barrier_eV": -0.36, "hole_barrier_eV": 1.11, "interface_energy_J_per_m2": 1.97, "rough_electron_barriers_at_the_semiconductors_upper_and_lower_faces_from_the_field_in_its_middle_eV": [-0.31, -0.41], "k_mesh": [4, 2, 1], "largest_force_eV_per_angstrom": 0.111, "relaxation_settled": true, "thickest_mixed_layer_angstrom": 1.3, "contact_atoms": 93, "contact_atoms_over_3.6_angstrom_from_the_semiconductors": 60, "structure_from_the_learned_potential": {"lattice_angstrom": [[0.0, 6.001, 0.0], [-12.744, 0.0, 0.0], [1.184, -0.098, 41.278]], "species": ["Si", "Cr", "Si", "Cr", "Cr", "Cr", "Cr", "Cr", "Si", "Cr", "Cr", "Si", "Cr", "Cr", "Cr", "Cr", "Cr", "Cr", "P", "Cr", "Cr", "Si", "Cr", "Cr", "Si", "Si", "Cr", "Cr", "Cr", "In", "In", "P", "In", "P", "In", "As", "In", "In", "As", "In", "As", "P", "In", "P", "P", "In", "In", "As", "As", "As", "In", "In", "In", "In", "P", "In", "P", "In", "P", "As", "As", "As", "In", "In", "In", "In", "P", "In", "P", "In", "P", "As", "As", "As", "In", "In", "In", "In", "P", "In", "P", "In", "P", "As", "In", "In", "In", "As", "As", "In", "P", "P", "In", "In", "P", "As", "In", "In", "As", "In", "As", "In", "P", "P", "In", "In", "P", "P", "Cr", "Cr", "Cr", "Si", "Cr", "Cr", "Si", "Cr", "Cr", "Si", "Si", "Cr", "Cr", "Cr", "Cr", "Cr", "Cr", "Si", "Si", "Si", "Cr", "Cr", "Cr", "Cr", "Cr", "Si", "Cr", "Cr", "Cr", "Cr", "Cr", "Cr", "Cr", "Si", "Si", "Si", "Si", "Cr", "Cr", "Cr", "Cr", "Cr", "Cr", "Cr", "Cr", "Cr", "Cr", "Cr", "Cr", "Si", "Si", "Si", "Si", "Cr", "Cr", "Cr", "Cr", "Cr", "Cr", "Cr", "Cr", "Cr", "Cr", "Cr", "Cr"], "cartesian_positions_angstrom": [[-7.535, 3.804, -16.285], [-6.731, 0.057, -16.278], [-1.166, 3.795, -16.268], [-8.34, 1.547, -16.267], [-0.346, 0.056, -16.262], [-5.142, 4.534, -16.244], [-9.927, 3.063, -16.249], [-11.509, 4.533, -16.25], [-4.329, 0.798, -16.224], [-1.954, 1.536, -16.235], [-3.551, 3.052, -16.215], [-10.705, 0.795, -16.214], [-12.319, 2.285, -15.073], [-5.958, 2.302, -15.01], [-2.75, 5.28, -14.972], [-9.109, 5.292, -14.97], [-5.274, 0.043, -14.129], [-8.36, 3.034, -14.125], [-7.558, 0.82, -14.134], [-0.283, 4.532, -14.126], [-6.699, 4.603, -14.108], [-1.168, 0.75, -14.041], [-1.962, 3.053, -14.024], [-11.58, 0.02, -14.027], [-4.341, 3.812, -13.991], [-10.733, 3.774, -13.983], [-3.483, 1.557, -13.965], [-9.844, 1.589, -13.97], [-12.445, 2.299, -12.885], [-6.008, 2.213, -12.238], [-8.87, 5.155, -12.155], [-1.915, 1.94, -11.93], [-3.891, 5.844, -11.818], [-10.649, 1.262, -11.778], [-0.014, 5.563, -11.597], [-8.523, 4.472, -9.613], [-10.554, 2.782, -9.607], [-6.358, 2.974, -9.577], [-4.221, 4.587, -9.553], [-2.176, 2.943, -9.528], [-12.704, 4.344, -9.361], [-6.378, 1.518, -7.473], [-8.493, 0.033, -7.445], [-2.124, 1.489, -7.437], [-10.602, 1.469, -7.424], [-4.252, 0.09, -7.389], [0.011, 0.073, -7.374], [-8.496, 4.501, -5.309], [-4.248, 4.501, -5.309], [-12.744, 4.501, -5.309], [-10.62, 2.953, -5.309], [-6.372, 2.953, -5.309], [-2.124, 2.953, -5.309], [-8.496, 0.047, -3.186], [-10.62, 1.5, -3.186], [-4.248, 0.047, -3.186], [-6.372, 1.5, -3.186], [-12.744, 0.047, -3.186], [-2.124, 1.5, -3.186], [-8.496, 4.501, -1.062], [-4.248, 4.501, -1.062], [-12.744, 4.501, -1.062], [-10.62, 2.953, -1.062], [-6.372, 2.953, -1.062], [-2.124, 2.953, -1.062], [-8.496, 0.047, 1.062], [-10.62, 1.5, 1.062], [-4.248, 0.047, 1.062], [-6.372, 1.5, 1.062], [-12.744, 0.047, 1.062], [-2.124, 1.5, 1.062], [-8.496, 4.501, 3.186], [-4.248, 4.501, 3.186], [-12.744, 4.501, 3.186], [-10.62, 2.953, 3.186], [-6.372, 2.953, 3.186], [-2.124, 2.953, 3.186], [-8.496, 0.047, 5.309], [-10.62, 1.5, 5.309], [-4.248, 0.047, 5.309], [-6.372, 1.5, 5.309], [-12.744, 0.047, 5.309], [-2.124, 1.5, 5.309], [-4.236, 4.447, 7.37], [-6.405, 2.99, 7.375], [-2.083, 2.952, 7.404], [-10.636, 2.916, 7.46], [-8.541, 4.51, 7.47], [-12.717, 4.512, 7.484], [-4.268, 0.038, 9.416], [-6.379, 1.467, 9.446], [-2.121, 1.424, 9.49], [-8.526, 0.125, 9.539], [-12.739, 0.031, 9.631], [-10.654, 1.56, 9.71], [-4.244, 4.284, 11.371], [-2.051, 2.823, 11.588], [-6.414, 2.799, 11.597], [-8.358, 4.557, 11.657], [-10.577, 3.177, 11.762], [-0.103, 4.546, 11.837], [-4.381, 5.505, 13.596], [-6.36, 1.313, 13.751], [-2.46, 1.858, 13.987], [-1.239, 5.31, 14.182], [-8.084, 5.198, 14.211], [-10.198, 2.926, 14.328], [-11.833, 1.473, 14.583], [-4.615, 2.228, 14.907], [-0.882, 1.498, 15.974], [-7.157, 1.478, 15.981], [-6.314, 3.687, 16.004], [-2.366, 3.015, 16.054], [-5.475, 5.932, 16.075], [-9.532, 0.686, 16.049], [-8.65, 2.898, 16.059], [-10.385, 4.444, 16.067], [-12.721, 3.682, 16.073], [-3.179, 0.707, 16.128], [-4.025, 4.468, 16.135], [-11.86, 5.889, 16.133], [-11.127, 2.186, 16.978], [-1.578, 5.195, 17.036], [-7.913, 5.188, 17.028], [-4.746, 2.214, 17.121], [-12.735, 0.71, 18.234], [-6.348, 0.703, 18.255], [-9.529, 3.688, 18.244], [-8.725, 1.431, 18.254], [-5.552, 4.439, 18.277], [-7.133, 2.958, 18.27], [-0.786, 2.961, 18.272], [-2.37, 1.455, 18.3], [-3.162, 3.712, 18.308], [-10.333, 5.955, 18.281], [-11.917, 4.432, 18.293], [-3.974, 5.971, 18.317], [-4.757, 2.196, 19.43], [-1.564, 5.208, 19.362], [-11.126, 2.19, 19.328], [-7.939, 5.195, 19.342], [-3.152, 0.696, 20.544], [-12.718, 3.694, 20.52], [-9.532, 0.698, 20.514], [-6.355, 3.705, 20.524], [-3.965, 4.44, 20.546], [-0.774, 1.436, 20.52], [-10.332, 4.434, 20.514], [-7.151, 1.436, 20.522], [-2.358, 2.962, 20.544], [-11.918, 5.96, 20.514], [-8.733, 2.958, 20.512], [-5.547, 5.962, 20.532], [-4.755, 2.201, 21.662], [-1.565, 5.195, 21.66], [-11.125, 2.196, 21.647], [-7.942, 5.2, 21.651], [-3.156, 3.699, 22.803], [-12.728, 0.693, 22.782], [-9.527, 3.705, 22.774], [-6.353, 0.699, 22.778], [-2.358, 1.437, 22.795], [-11.913, 4.438, 22.773], [-8.735, 1.437, 22.779], [-5.543, 4.44, 22.777], [-0.777, 2.958, 22.784], [-10.335, 5.963, 22.78], [-7.154, 2.957, 22.774], [-3.963, 5.96, 22.795], [-4.753, 2.193, 23.945], [-1.57, 5.201, 23.96], [-11.12, 2.192, 23.885], [-7.951, 5.204, 23.945]]}, "structure_relaxed_in_r2scan": {"lattice_angstrom": [[0.0, 6.001, 0.0], [-12.744, 0.0, 0.0], [1.242, -0.187, 41.268]], "species": ["Si", "Cr", "Si", "Cr", "Cr", "Cr", "Cr", "Cr", "Si", "Cr", "Cr", "Si", "Cr", "Cr", "Cr", "Cr", "Cr", "Cr", "P", "Cr", "Cr", "Si", "Cr", "Cr", "Si", "Si", "Cr", "Cr", "Cr", "In", "In", "P", "In", "P", "In", "As", "In", "In", "As", "In", "As", "P", "In", "P", "P", "In", "In", "As", "As", "As", "In", "In", "In", "In", "P", "In", "P", "In", "P", "As", "As", "As", "In", "In", "In", "In", "P", "In", "P", "In", "P", "As", "As", "As", "In", "In", "In", "In", "P", "In", "P", "In", "P", "As", "In", "In", "In", "As", "As", "In", "P", "P", "In", "In", "P", "As", "In", "In", "As", "In", "As", "In", "P", "P", "In", "In", "P", "P", "Cr", "Cr", "Cr", "Si", "Cr", "Cr", "Si", "Cr", "Cr", "Si", "Si", "Cr", "Cr", "Cr", "Cr", "Cr", "Cr", "Si", "Si", "Si", "Cr", "Cr", "Cr", "Cr", "Cr", "Si", "Cr", "Cr", "Cr", "Cr", "Cr", "Cr", "Cr", "Si", "Si", "Si", "Si", "Cr", "Cr", "Cr", "Cr", "Cr", "Cr", "Cr", "Cr", "Cr", "Cr", "Cr", "Cr", "Si", "Si", "Si", "Si", "Cr", "Cr", "Cr", "Cr", "Cr", "Cr", "Cr", "Cr", "Cr", "Cr", "Cr", "Cr"], "cartesian_positions_angstrom": [[-7.553, 3.872, -16.249], [-6.747, 0.108, -16.273], [-1.18, 3.869, -16.273], [-8.353, 1.616, -16.268], [-0.353, 0.12, -16.27], [-5.155, 4.619, -16.236], [-9.955, 3.107, -16.243], [-11.538, 4.599, -16.247], [-4.336, 0.872, -16.212], [-1.966, 1.631, -16.224], [-3.557, 3.115, -16.21], [-10.71, 0.855, -16.22], [-12.325, 2.351, -15.082], [-5.97, 2.354, -15.034], [-2.759, 5.354, -14.96], [-9.159, 5.347, -14.99], [-5.242, 0.126, -14.104], [-8.345, 3.099, -14.098], [-7.588, 0.865, -14.146], [-0.338, 4.58, -14.086], [-6.74, 4.649, -14.031], [-1.176, 0.821, -14.065], [-1.948, 3.131, -13.986], [-11.562, 0.103, -14.025], [-4.359, 3.868, -13.995], [-10.75, 3.83, -13.959], [-3.534, 1.614, -13.865], [-9.89, 1.618, -13.91], [-12.435, 2.334, -12.878], [-6.02, 2.333, -12.296], [-8.8, 5.092, -12.145], [-1.911, 1.942, -11.902], [-3.921, 5.825, -11.83], [-10.652, 1.161, -11.71], [-0.113, 5.635, -11.62], [-8.519, 4.454, -9.596], [-10.561, 2.774, -9.621], [-6.371, 2.913, -9.62], [-4.247, 4.585, -9.559], [-2.177, 2.975, -9.526], [-12.707, 4.369, -9.394], [-6.381, 1.515, -7.461], [-8.505, 0.028, -7.46], [-2.123, 1.5, -7.43], [-10.616, 1.476, -7.411], [-4.248, 0.089, -7.409], [0.005, 0.062, -7.4], [-8.496, 4.501, -5.309], [-4.248, 4.501, -5.309], [-12.744, 4.501, -5.309], [-10.62, 2.953, -5.309], [-6.372, 2.953, -5.309], [-2.124, 2.953, -5.309], [-8.496, 0.047, -3.186], [-10.62, 1.5, -3.186], [-4.248, 0.047, -3.186], [-6.372, 1.5, -3.186], [-12.744, 0.047, -3.186], [-2.124, 1.5, -3.186], [-8.496, 4.501, -1.062], [-4.248, 4.501, -1.062], [-12.744, 4.501, -1.062], [-10.62, 2.953, -1.062], [-6.372, 2.953, -1.062], [-2.124, 2.953, -1.062], [-8.496, 0.047, 1.062], [-10.62, 1.5, 1.062], [-4.248, 0.047, 1.062], [-6.372, 1.5, 1.062], [-12.744, 0.047, 1.062], [-2.124, 1.5, 1.062], [-8.496, 4.501, 3.186], [-4.248, 4.501, 3.186], [-12.744, 4.501, 3.186], [-10.62, 2.953, 3.186], [-6.372, 2.953, 3.186], [-2.124, 2.953, 3.186], [-8.496, 0.047, 5.309], [-10.62, 1.5, 5.309], [-4.248, 0.047, 5.309], [-6.372, 1.5, 5.309], [-12.744, 0.047, 5.309], [-2.124, 1.5, 5.309], [-4.243, 4.467, 7.37], [-6.404, 2.996, 7.394], [-2.092, 2.964, 7.416], [-10.638, 2.918, 7.482], [-8.543, 4.52, 7.466], [-12.719, 4.52, 7.476], [-4.282, 0.028, 9.458], [-6.38, 1.484, 9.453], [-2.133, 1.419, 9.464], [-8.532, 0.14, 9.558], [-12.74, 0.039, 9.648], [-10.662, 1.577, 9.714], [-4.249, 4.272, 11.389], [-2.025, 2.836, 11.552], [-6.46, 2.821, 11.619], [-8.406, 4.581, 11.673], [-10.601, 3.164, 11.822], [-0.108, 4.573, 11.847], [-4.319, 5.568, 13.585], [-6.359, 1.217, 13.672], [-2.427, 1.811, 13.924], [-1.26, 5.19, 14.208], [-8.105, 5.141, 14.222], [-10.195, 2.785, 14.368], [-11.842, 1.346, 14.339], [-4.593, 2.147, 14.897], [-0.816, 1.44, 15.888], [-7.073, 1.432, 15.943], [-6.264, 3.667, 15.95], [-2.334, 2.977, 15.984], [-5.441, 5.922, 16.082], [-9.491, 0.66, 16.012], [-8.61, 2.868, 16.019], [-10.318, 4.428, 16.035], [-12.666, 3.642, 16.036], [-3.131, 0.684, 16.137], [-3.951, 4.434, 16.07], [-11.858, 5.869, 16.08], [-11.092, 2.142, 16.95], [-1.542, 5.173, 17.028], [-7.855, 5.154, 17.009], [-4.714, 2.194, 17.111], [-12.687, 0.686, 18.207], [-6.326, 0.673, 18.251], [-9.486, 3.659, 18.199], [-8.688, 1.421, 18.235], [-5.5, 4.412, 18.258], [-7.078, 2.92, 18.244], [-0.744, 2.925, 18.241], [-2.33, 1.445, 18.284], [-3.112, 3.69, 18.286], [-10.283, 5.911, 18.249], [-11.875, 4.421, 18.258], [-3.942, 5.938, 18.305], [-4.711, 2.172, 19.416], [-1.515, 5.187, 19.33], [-11.087, 2.173, 19.274], [-7.906, 5.166, 19.319], [-3.104, 0.667, 20.532], [-12.679, 3.674, 20.49], [-9.495, 0.676, 20.483], [-6.316, 3.685, 20.508], [-3.914, 4.424, 20.533], [-0.717, 1.421, 20.501], [-10.289, 4.418, 20.479], [-7.109, 1.421, 20.516], [-2.319, 2.928, 20.528], [-11.879, 5.931, 20.49], [-8.7, 2.93, 20.485], [-5.513, 5.933, 20.519], [-4.711, 2.181, 21.64], [-1.521, 5.171, 21.65], [-11.085, 2.174, 21.629], [-7.905, 5.182, 21.633], [-3.112, 3.682, 22.798], [-12.688, 0.669, 22.765], [-9.486, 3.68, 22.757], [-6.306, 0.673, 22.774], [-2.329, 1.428, 22.781], [-11.876, 4.424, 22.748], [-8.694, 1.418, 22.753], [-5.506, 4.419, 22.774], [-0.731, 2.929, 22.764], [-10.281, 5.93, 22.754], [-7.101, 2.928, 22.77], [-3.917, 5.935, 22.785], [-4.706, 2.177, 23.96], [-1.526, 5.19, 23.971], [-11.077, 2.16, 23.871], [-7.903, 5.169, 23.942]]}}], "notes_on_the_results": {"notes": ["at electron barriers under 0.10 eV the Fermi level is inside r²SCAN's own conduction band, whose electrons may hold the barrier up"]}, "run_times": ["structure search with the learned potential PET-MAD, 3 runs (106 to 173 atoms): 696 to 1,099 s each on 16 vCPUs (AMD EPYC).", "r²SCAN relaxation in our DFT code (173 atoms): 644 s on 16 vCPUs (AMD EPYC).", "r²SCAN single point in our DFT code (173 atoms): 2,148 s on 16 vCPUs (AMD EPYC)."]}